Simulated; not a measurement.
{"series": "Core levels after a step on several surfaces: Hf(NMe₂)₄ binds at X–H and loses NMe₂ as HNMe₂", "what_changes": "the surface", "about": "These values are gathered from the members' own records, and the series may have further members that aren't given here. A pair of members is compared in the methods that have both. The methods disagree on it if two put it in opposite orders, each by more than any stated margin, and it's otherwise too close to tell if one is within that margin. Signs are counted likewise. A percentage is null where the mean size is within the margin. Agreement between methods doesn't show that they're right.", "quantities": [{"quantity": "Hf 4f7/2 binding energy from the clean face's vacuum level, in eV", "methods_and_checks": ["Plane-wave PAW DFT in VASP 6.6.1, as the difference of total energies with and without a core hole, corrected on a surface for the hole's periodic images. Each functional takes the same structure, which r²SCAN+rVV10 in our DFT code relaxed, mostly from a learned potential's proposal. Each element's binding energies are tied to one measured line, so the functionals' agreement on their size shows little, and it's their changes between members that test them. The runs have a frozen core, and on our test molecules r²SCAN's 2p shifts of Al, Si, P and S were on average 6 to 7% larger than all-electron PySCF's, by up to 0.6 eV, and some metals' were off by as large a share or more. A small shift whose initial- and final-state parts nearly cancel can be off by a larger one. A member with unlike atoms of an element gives the sort that its note names. Unless the quantity names an element, that atom can be of another element from one member to the next, as the one that binds comes first. Outside metals each face has its own zero, its vacuum level, so a change of binding energy between faces includes that of their potentials, and spectra wouldn't show it as it stands. Members can differ in their site and coverage, and their own records have the known errors."], "members": [{"member": "4H-SiC(0001), with one H on each top Si atom", "note": "4f7/2 of Hf in C6H18HfN3, bonded to 3 N, and to Si of the surface; its sort is unchecked against measurements", "r²SCAN": 20.61, "HSE06": 20.57, "PBEsol": 20.36}, {"member": "4H-SiC(0001), with one OH on each top Si atom", "note": "4f7/2 of Hf in C6H18HfN3, bonded to 3 N, and to 3 O of the surface; its own record has a doubt; its sort is unchecked against measurements", "r²SCAN": 20.37, "HSE06": 20.38, "PBEsol": 20.03}, {"member": "AlN(10-10), with one NH₂ on each top Al and one H on each top N", "note": "4f7/2 of Hf in C6H18HfN3, bonded to 3 N, and to 2 N of the surface; its sort is unchecked against measurements", "r²SCAN": 19.05, "HSE06": 19.01, "PBEsol": 18.7}, {"member": "AlN(10-10), with one OH on each top Al and one H on each top N", "note": "4f7/2 of Hf in C6H18HfN3, bonded to 3 N, and to 2 O of the surface; its sort is unchecked against measurements", "r²SCAN": 19.72, "HSE06": 19.7, "PBEsol": 19.38}, {"member": "GaAs(110), with one OH on each top Ga and one H on each top As", "note": "4f7/2 of Hf in C6H18HfN3, bonded to 3 N, and to O of the surface; its sort is unchecked against measurements", "r²SCAN": 19.87, "HSE06": 19.85, "PBEsol": 19.59}, {"member": "GaN(10-10), with one NH₂ on each top Ga and one H on each top N", "note": "4f7/2 of Hf in C6H18HfN3, bonded to 3 N, and to 2 N of the surface; its sort is unchecked against measurements", "r²SCAN": 19.04, "HSE06": 19.04, "PBEsol": 18.71}, {"member": "Ge(100)-(2×1), with one H on each dimer atom", "note": "4f7/2 of Hf in C6H18HfN3, bonded to 3 N, and to Ge of the surface; its own record has a doubt; its sort is unchecked against measurements. Its energy was slow to settle, probably as electrons drifted into a level that the hole pulls down, so every functional's value may include some or all of that transfer.", "PBEsol": 19.77}, {"member": "Ge(100)-(2×1), with one OH and one H on each dimer, and every OH on the same side of the row", "note": "4f7/2 of Hf in C6H18HfN3, bonded to 3 N, and to O of the surface; its sort is unchecked against measurements", "r²SCAN": 19.9, "HSE06": 19.89, "PBEsol": 19.6}, {"member": "Ge(100)-(2×1), with one SH and one H on each dimer, and every SH on the same side of the row", "note": "4f7/2 of Hf in C6H18HfN3, bonded to 3 N, and to S of the surface; its sort is unchecked against measurements", "r²SCAN": 20.2, "HSE06": 20.18, "PBEsol": 19.9}, {"member": "Ge(111), with one H on each top Ge atom", "note": "4f7/2 of Hf in C6H18HfN3, bonded to 3 N, and to Ge of the surface; its own record has a doubt; its sort is unchecked against measurements. Its energy was slow to settle, probably as electrons drifted into a level that the hole pulls down, so every functional's value may include some or all of that transfer.", "HSE06": 20.14, "PBEsol": 19.95}, {"member": "Si₀.₅Ge₀.₅(100), with OH on each dimer's Si and H on its Ge, on alternate sides of the row", "note": "4f7/2 of Hf in C6H18HfN3, bonded to 3 N, and to O of the surface; its sort is unchecked against measurements", "r²SCAN": 19.74, "HSE06": 19.73, "PBEsol": 19.43}, {"member": "Si₀.₅Ge₀.₅(100)-(2×1), with one H on each dimer atom", "note": "4f7/2 of Hf in C6H18HfN3, bonded to 3 N, and to Si of the surface; its sort is unchecked against measurements", "r²SCAN": 20.02, "HSE06": 19.96, "PBEsol": 19.75}, {"member": "aminated monoclinic HfO₂(001), with 3.8 bridging NH₂ and 3.8 bridging OH per nm²", "note": "4f7/2 of Hf in C6H18HfN3, bonded to 3 N, and to N and 2 O of the surface; its sort is unchecked against measurements", "r²SCAN": 19.86, "HSE06": 19.85, "PBEsol": 19.52}, {"member": "amorphous HfO₂ with 6.7 OH per nm²", "note": "4f7/2 of Hf in C6H18HfN3, bonded to 3 N, and to 2 O of the surface; its own record has a doubt; its sort is unchecked against measurements", "r²SCAN": 19.99, "HSE06": 19.98, "PBEsol": 19.68}, {"member": "amorphous InGaZnO₄ with 6.9 OH per nm²", "note": "4f7/2 of Hf in C6H18HfN3, bonded to 3 N, and to 2 O of the surface; its own record has a doubt; its sort is unchecked against measurements", "r²SCAN": 20.27, "HSE06": 20.29, "PBEsol": 19.93}, {"member": "amorphous Si₃N₄ with 4.3 NH₂ and 4.3 NH per nm²", "note": "4f7/2 of Hf in C6H18HfN3, bonded to 3 N, and to 2 N of the surface; its sort is unchecked against measurements", "r²SCAN": 19.77, "HSE06": 19.76, "PBEsol": 19.43}, {"member": "diamond(111), with one H on each top C atom", "note": "4f7/2 of Hf in C6H18HfN3, bonded to 3 N, and to C of the surface; its own record has a doubt; its sort is unchecked against measurements. Its energy was slow to settle, probably as electrons drifted into a level that the hole pulls down, so every functional's value may include some or all of that transfer.", "HSE06": 19.96, "PBEsol": 19.7}, {"member": "hydroxylated MgO(111), with 13.1 bridging OH per nm²", "note": "4f7/2 of Hf in C6H18HfN3, bonded to 3 N, and to 3 O of the surface; its sort is unchecked against measurements", "r²SCAN": 18.15, "HSE06": 18.11, "PBEsol": 17.82}, {"member": "hydroxylated bixbyite In₂O₃(111), with 3.4 bridging OH per nm²", "note": "4f7/2 of Hf in C6H18HfN3, bonded to 3 N, and to 2 O of the surface; its sort is unchecked against measurements", "r²SCAN": 19.63, "HSE06": 19.61, "PBEsol": 19.36}, {"member": "hydroxylated hexagonal La₂O₃(0001), with 10.0 OH per nm²", "note": "4f7/2 of Hf in C6H18HfN3, bonded to 3 N, and to 3 O of the surface; its own record has a doubt; its sort is unchecked against measurements. Its energy was slow to settle, as La₂O₃'s is without a hole too.", "r²SCAN": 18.67, "HSE06": 18.68, "PBEsol": 18.36}, {"member": "hydroxylated monoclinic HfO₂(001), with 7.6 bridging OH per nm²", "note": "4f7/2 of Hf in C6H18HfN3, bonded to 3 N, and to 3 O of the surface; its sort is unchecked against measurements", "r²SCAN": 20.58, "HSE06": 20.57, "PBEsol": 20.23}, {"member": "hydroxylated monoclinic ZrO₂(-111), with 4.5 bridging OH per nm²", "note": "4f7/2 of Hf in C6H18HfN3, bonded to 3 N, and to 2 O of the surface; its sort is unchecked against measurements", "r²SCAN": 20.1, "HSE06": 20.08, "PBEsol": 19.83}, {"member": "hydroxylated monoclinic ZrO₂(001), with 7.5 bridging OH per nm²", "note": "4f7/2 of Hf in C6H18HfN3, bonded to 3 N, and to 3 O of the surface; its sort is unchecked against measurements", "r²SCAN": 20.42, "HSE06": 20.41, "PBEsol": 20.08}, {"member": "hydroxylated wurtzite ZnO(0001), with 5.6 bridging OH per nm²", "note": "4f7/2 of Hf in C6H18HfN3, bonded to 3 N, and to 2 O of the surface; its own record has a doubt; its sort is unchecked against measurements", "r²SCAN": 18.42, "HSE06": 18.34, "PBEsol": 18.18}, {"member": "hydroxylated wurtzite ZnO(10-10), with 3.0 terminal OH, 3.0 bridging OH and 3.0 H₂O per nm²", "note": "4f7/2 of Hf in C6H18HfN3, bonded to 3 N, and to 2 O of the surface; its sort is unchecked against measurements", "r²SCAN": 19.91, "HSE06": 19.96, "PBEsol": 19.57}, {"member": "hydroxylated β-Ga₂O₃(010), with 5.8 terminal OH and 5.8 bridging OH per nm²", "note": "4f7/2 of Hf in C6H18HfN3, bonded to 3 N, and to 4 O of the surface; its own record has a doubt; its sort is unchecked against measurements", "r²SCAN": 20.49, "HSE06": 20.51, "PBEsol": 20.1}, {"member": "zinc-blende ZnS(110), with one H₂S for each top Zn, a third of them split into SH and H", "note": "4f7/2 of Hf in C6H18HfN3, bonded to 3 N, and to 2 S of the surface; its sort is unchecked against measurements", "HSE06": 20.02, "PBEsol": 19.72}, {"member": "β-Si₃N₄(0001) with 6.0 OH and 6.0 NH per nm²", "note": "4f7/2 of Hf in C6H18HfN3, bonded to 3 N, and to O of the surface; its sort is unchecked against measurements", "r²SCAN": 20.8, "HSE06": 20.79, "PBEsol": 20.5}, {"member": "β-Si₃N₄(10-10) with 4.5 NH₂ and 4.5 NH per nm²", "note": "4f7/2 of Hf in C6H18HfN3, bonded to 3 N, and to 2 N of the surface; its sort is unchecked against measurements", "r²SCAN": 19.27, "HSE06": 19.24, "PBEsol": 18.94}]}, {"quantity": "N 1s binding energy from the clean face's vacuum level, in eV", "methods_and_checks": ["Plane-wave PAW DFT in VASP 6.6.1, as the difference of total energies with and without a core hole, corrected on a surface for the hole's periodic images. Each functional takes the same structure, which r²SCAN+rVV10 in our DFT code relaxed, mostly from a learned potential's proposal. Each element's binding energies are tied to one measured line, so the functionals' agreement on their size shows little, and it's their changes between members that test them. The runs have a frozen core, and on our test molecules r²SCAN's 2p shifts of Al, Si, P and S were on average 6 to 7% larger than all-electron PySCF's, by up to 0.6 eV, and some metals' were off by as large a share or more. A small shift whose initial- and final-state parts nearly cancel can be off by a larger one. A member with unlike atoms of an element gives the sort that its note names. Unless the quantity names an element, that atom can be of another element from one member to the next, as the one that binds comes first. Outside metals each face has its own zero, its vacuum level, so a change of binding energy between faces includes that of their potentials, and spectra wouldn't show it as it stands. Members can differ in their site and coverage, and their own records have the known errors."], "members": [{"member": "4H-SiC(0001), with one H on each top Si atom", "note": "1s of N in C6H18HfN3, bonded to 2 C and Hf; its sort is unchecked against measurements", "r²SCAN": 403.26, "HSE06": 403.26, "PBEsol": 403.43}, {"member": "4H-SiC(0001), with one OH on each top Si atom", "note": "1s of N in C6H18HfN3, bonded to 2 C and Hf; its own record has a doubt; its sort is unchecked against measurements", "r²SCAN": 402.28, "HSE06": 402.33, "PBEsol": 402.47}, {"member": "AlN(10-10), with one NH₂ on each top Al and one H on each top N", "note": "1s of N in C6H18HfN3, bonded to 2 C and Hf; its sort is unchecked against measurements", "r²SCAN": 401.4, "HSE06": 401.42, "PBEsol": 401.52}, {"member": "AlN(10-10), with one OH on each top Al and one H on each top N", "note": "1s of N in C6H18HfN3, bonded to 2 C and Hf; its sort is unchecked against measurements", "r²SCAN": 401.86, "HSE06": 401.91, "PBEsol": 401.98}, {"member": "GaAs(110), with one OH on each top Ga and one H on each top As", "note": "1s of N in C6H18HfN3, bonded to 2 C and Hf; its sort is unchecked against measurements", "r²SCAN": 402.38, "HSE06": 402.44, "PBEsol": 402.55}, {"member": "GaN(10-10), with one NH₂ on each top Ga and one H on each top N", "note": "1s of N in C6H18HfN3, bonded to 2 C and Hf; its sort is unchecked against measurements", "r²SCAN": 401.42, "HSE06": 401.49, "PBEsol": 401.56}, {"member": "Ge(100)-(2×1), with one H on each dimer atom", "note": "1s of N in C6H18HfN3, bonded to 2 C and Hf; its sort is unchecked against measurements", "r²SCAN": 402.94, "HSE06": 402.95, "PBEsol": 403.09}, {"member": "Ge(100)-(2×1), with one OH and one H on each dimer, and every OH on the same side of the row", "note": "1s of N in C6H18HfN3, bonded to 2 C and Hf; its sort is unchecked against measurements", "r²SCAN": 402.56, "HSE06": 402.62, "PBEsol": 402.71}, {"member": "Ge(100)-(2×1), with one SH and one H on each dimer, and every SH on the same side of the row", "note": "1s of N in C6H18HfN3, bonded to 2 C and Hf; its sort is unchecked against measurements", "r²SCAN": 402.91, "HSE06": 402.92, "PBEsol": 403.06}, {"member": "Ge(111), with one H on each top Ge atom", "note": "1s of N in C6H18HfN3, bonded to 2 C and Hf; its sort is unchecked against measurements", "r²SCAN": 403.04, "HSE06": 403.03, "PBEsol": 403.19}, {"member": "Si₀.₅Ge₀.₅(100), with OH on each dimer's Si and H on its Ge, on alternate sides of the row", "note": "1s of N in C6H18HfN3, bonded to 2 C and Hf; its sort is unchecked against measurements", "r²SCAN": 402.43, "HSE06": 402.46, "PBEsol": 402.57}, {"member": "Si₀.₅Ge₀.₅(100)-(2×1), with one H on each dimer atom", "note": "1s of N in C6H18HfN3, bonded to 2 C and Hf; its sort is unchecked against measurements", "r²SCAN": 402.84, "HSE06": 402.86, "PBEsol": 402.99}, {"member": "aminated monoclinic HfO₂(001), with 3.8 bridging NH₂ and 3.8 bridging OH per nm²", "note": "1s of N in C6H18HfN3, bonded to 2 C and Hf, and to Hf of the surface; its sort is unchecked against measurements", "r²SCAN": 402.22, "HSE06": 402.3, "PBEsol": 402.36}, {"member": "amorphous HfO₂ with 6.7 OH per nm²", "note": "1s of N in C6H18HfN3, bonded to 2 C and Hf, and to Hf of the surface; its own record has a doubt; its sort is unchecked against measurements", "r²SCAN": 402.36, "HSE06": 402.46, "PBEsol": 402.49}, {"member": "amorphous InGaZnO₄ with 6.9 OH per nm²", "note": "1s of N in C6H18HfN3, bonded to 2 C and Hf, and to Ga of the surface; its own record has a doubt; its sort is unchecked against measurements", "r²SCAN": 403.38, "HSE06": 403.51, "PBEsol": 403.51}, {"member": "amorphous Si₃N₄ with 4.3 NH₂ and 4.3 NH per nm²", "note": "1s of N in C6H18HfN3, bonded to 2 C and Hf, and to Si of the surface; its sort is unchecked against measurements", "r²SCAN": 402.59, "HSE06": 402.67, "PBEsol": 402.72}, {"member": "diamond(111), with one H on each top C atom", "note": "1s of N in C6H18HfN3, bonded to 2 C and Hf; its sort is unchecked against measurements", "r²SCAN": 402.51, "HSE06": 402.54, "PBEsol": 402.69}, {"member": "hydroxylated MgO(111), with 13.1 bridging OH per nm²", "note": "1s of N in C6H18HfN3, bonded to 2 C and Hf; its sort is unchecked against measurements", "r²SCAN": 400.3, "HSE06": 400.31, "PBEsol": 400.5}, {"member": "hydroxylated bixbyite In₂O₃(111), with 3.4 bridging OH per nm²", "note": "1s of N in C6H18HfN3, bonded to 2 C and Hf; its sort is unchecked against measurements", "r²SCAN": 401.81, "HSE06": 401.83, "PBEsol": 402.03}, {"member": "hydroxylated hexagonal La₂O₃(0001), with 10.0 OH per nm²", "note": "1s of N in C6H18HfN3, bonded to 2 C and Hf; its own record has a doubt; its sort is unchecked against measurements. Its energy was slow to settle, as La₂O₃'s is without a hole too.", "r²SCAN": 400.97, "HSE06": 401.01, "PBEsol": 401.11}, {"member": "hydroxylated monoclinic HfO₂(001), with 7.6 bridging OH per nm²", "note": "1s of N in C6H18HfN3, bonded to 2 C and Hf, and to Hf of the surface; its sort is unchecked against measurements", "r²SCAN": 402.95, "HSE06": 403.07, "PBEsol": 403.09}, {"member": "hydroxylated monoclinic ZrO₂(-111), with 4.5 bridging OH per nm²", "note": "1s of N in C6H18HfN3, bonded to 2 C and Hf, and to Zr of the surface; its sort is unchecked against measurements", "r²SCAN": 402.66, "HSE06": 402.75, "PBEsol": 402.83}, {"member": "hydroxylated monoclinic ZrO₂(001), with 7.5 bridging OH per nm²", "note": "1s of N in C6H18HfN3, bonded to 2 C and Hf, and to Zr of the surface; its sort is unchecked against measurements", "r²SCAN": 402.82, "HSE06": 402.92, "PBEsol": 402.96}, {"member": "hydroxylated wurtzite ZnO(0001), with 5.6 bridging OH per nm²", "note": "1s of N in C6H18HfN3, bonded to 2 C and Hf, and to Zn of the surface; its own record has a doubt; its sort is unchecked against measurements", "r²SCAN": 401.16, "HSE06": 401.17, "PBEsol": 401.35}, {"member": "hydroxylated wurtzite ZnO(10-10), with 3.0 terminal OH, 3.0 bridging OH and 3.0 H₂O per nm²", "note": "1s of N in C6H18HfN3, bonded to 2 C and Hf; its sort is unchecked against measurements", "r²SCAN": 401.92, "HSE06": 402.02, "PBEsol": 402.06}, {"member": "hydroxylated β-Ga₂O₃(010), with 5.8 terminal OH and 5.8 bridging OH per nm²", "note": "1s of N in C6H18HfN3, bonded to 2 C and Hf, and to Ga of the surface; its own record has a doubt; its sort is unchecked against measurements", "r²SCAN": 402.68, "HSE06": 402.76, "PBEsol": 402.83}, {"member": "zinc-blende ZnS(110), with one H₂S for each top Zn, a third of them split into SH and H", "note": "1s of N in C6H18HfN3, bonded to 2 C and Hf; its sort is unchecked against measurements", "r²SCAN": 402.29, "HSE06": 402.3, "PBEsol": 402.45}, {"member": "β-Si₃N₄(0001) with 6.0 OH and 6.0 NH per nm²", "note": "1s of N in C6H18HfN3, bonded to 2 C and Hf; its sort is unchecked against measurements", "r²SCAN": 403.29, "HSE06": 403.33, "PBEsol": 403.44}, {"member": "β-Si₃N₄(10-10) with 4.5 NH₂ and 4.5 NH per nm²", "note": "1s of N in C6H18HfN3, bonded to 2 C and Hf; its sort is unchecked against measurements", "r²SCAN": 401.55, "HSE06": 401.55, "PBEsol": 401.69}], "agreement": {"margin": 0.1, "all methods": {"on_each_member's_sign": {"agree": 29, "disagree": 0}, "on_each_pair's_order": {"agree": 365, "disagree": 0, "too_close_to_tell": 41}}, "HSE06 against r²SCAN": {"on_each_member's_sign": {"agree": 29, "disagree": 0}, "on_each_pair's_order": {"agree": 369, "disagree": 0, "too_close_to_tell": 37}, "mean_difference": 0.0486, "mean_absolute_difference_as_percent_of_the_mean_size": 0.0, "mean_absolute_difference_in_changes_between_members_as_percent_of_their_mean_size": 5.4}, "PBEsol against r²SCAN": {"on_each_member's_sign": {"agree": 29, "disagree": 0}, "on_each_pair's_order": {"agree": 370, "disagree": 0, "too_close_to_tell": 36}, "mean_difference": 0.153, "mean_absolute_difference_as_percent_of_the_mean_size": 0.0, "mean_absolute_difference_in_changes_between_members_as_percent_of_their_mean_size": 3.1}}}, {"quantity": "C 1s binding energy from the clean face's vacuum level, in eV", "methods_and_checks": ["Plane-wave PAW DFT in VASP 6.6.1, as the difference of total energies with and without a core hole, corrected on a surface for the hole's periodic images. Each functional takes the same structure, which r²SCAN+rVV10 in our DFT code relaxed, mostly from a learned potential's proposal. Each element's binding energies are tied to one measured line, so the functionals' agreement on their size shows little, and it's their changes between members that test them. The runs have a frozen core, and on our test molecules r²SCAN's 2p shifts of Al, Si, P and S were on average 6 to 7% larger than all-electron PySCF's, by up to 0.6 eV, and some metals' were off by as large a share or more. A small shift whose initial- and final-state parts nearly cancel can be off by a larger one. A member with unlike atoms of an element gives the sort that its note names. Unless the quantity names an element, that atom can be of another element from one member to the next, as the one that binds comes first. Outside metals each face has its own zero, its vacuum level, so a change of binding energy between faces includes that of their potentials, and spectra wouldn't show it as it stands. Members can differ in their site and coverage, and their own records have the known errors."], "members": [{"member": "4H-SiC(0001), with one H on each top Si atom", "note": "1s of C in C6H18HfN3, bonded to 3 H and N; its sort is unchecked against measurements", "r²SCAN": 290.96, "HSE06": 290.95, "PBEsol": 290.92}, {"member": "4H-SiC(0001), with one OH on each top Si atom", "note": "1s of C in C6H18HfN3, bonded to 3 H and N; its own record has a doubt; its sort is unchecked against measurements", "r²SCAN": 290.0, "HSE06": 290.03, "PBEsol": 289.98}, {"member": "AlN(10-10), with one NH₂ on each top Al and one H on each top N", "note": "1s of C in C6H18HfN3, bonded to 3 H and N; its sort is unchecked against measurements", "r²SCAN": 289.44, "HSE06": 289.45, "PBEsol": 289.38}, {"member": "AlN(10-10), with one OH on each top Al and one H on each top N", "note": "1s of C in C6H18HfN3, bonded to 3 H and N; its sort is unchecked against measurements", "r²SCAN": 289.82, "HSE06": 289.84, "PBEsol": 289.75}, {"member": "GaAs(110), with one OH on each top Ga and one H on each top As", "note": "1s of C in C6H18HfN3, bonded to 3 H and N; its sort is unchecked against measurements", "r²SCAN": 290.11, "HSE06": 290.13, "PBEsol": 290.07}, {"member": "GaN(10-10), with one NH₂ on each top Ga and one H on each top N", "note": "1s of C in C6H18HfN3, bonded to 3 H and N; its sort is unchecked against measurements", "r²SCAN": 289.38, "HSE06": 289.43, "PBEsol": 289.34}, {"member": "Ge(100)-(2×1), with one H on each dimer atom", "note": "1s of C in C6H18HfN3, bonded to 3 H and N; its sort is unchecked against measurements", "r²SCAN": 290.9, "HSE06": 290.89, "PBEsol": 290.84}, {"member": "Ge(100)-(2×1), with one OH and one H on each dimer, and every OH on the same side of the row", "note": "1s of C in C6H18HfN3, bonded to 3 H and N; its sort is unchecked against measurements", "r²SCAN": 290.27, "HSE06": 290.29, "PBEsol": 290.21}, {"member": "Ge(100)-(2×1), with one SH and one H on each dimer, and every SH on the same side of the row", "note": "1s of C in C6H18HfN3, bonded to 3 H and N; its sort is unchecked against measurements", "r²SCAN": 290.85, "HSE06": 290.85, "PBEsol": 290.8}, {"member": "Ge(111), with one H on each top Ge atom", "note": "1s of C in C6H18HfN3, bonded to 3 H and N; its sort is unchecked against measurements", "r²SCAN": 290.79, "HSE06": 290.78, "PBEsol": 290.74}, {"member": "Si₀.₅Ge₀.₅(100), with OH on each dimer's Si and H on its Ge, on alternate sides of the row", "note": "1s of C in C6H18HfN3, bonded to 3 H and N; its sort is unchecked against measurements", "r²SCAN": 290.34, "HSE06": 290.36, "PBEsol": 290.29}, {"member": "Si₀.₅Ge₀.₅(100)-(2×1), with one H on each dimer atom", "note": "1s of C in C6H18HfN3, bonded to 3 H and N; its sort is unchecked against measurements", "r²SCAN": 290.81, "HSE06": 290.81, "PBEsol": 290.76}, {"member": "aminated monoclinic HfO₂(001), with 3.8 bridging NH₂ and 3.8 bridging OH per nm²", "note": "1s of C in C6H18HfN3, bonded to 3 H and N; its sort is unchecked against measurements", "r²SCAN": 289.75, "HSE06": 289.78, "PBEsol": 289.69}, {"member": "amorphous HfO₂ with 6.7 OH per nm²", "note": "1s of C in C6H18HfN3, bonded to 3 H and N; its own record has a doubt; its sort is unchecked against measurements", "r²SCAN": 290.19, "HSE06": 290.23, "PBEsol": 290.16}, {"member": "amorphous InGaZnO₄ with 6.9 OH per nm²", "note": "1s of C in C6H18HfN3, bonded to 3 H and N; the mean of 5 at 289.98 and 1 at 290.78 in r²SCAN; its own record has a doubt; its sort is unchecked against measurements", "r²SCAN": 290.12, "HSE06": 290.19, "PBEsol": 290.02}, {"member": "amorphous Si₃N₄ with 4.3 NH₂ and 4.3 NH per nm²", "note": "1s of C in C6H18HfN3, bonded to 3 H and N; its sort is unchecked against measurements", "r²SCAN": 289.91, "HSE06": 289.93, "PBEsol": 289.9}, {"member": "diamond(111), with one H on each top C atom", "note": "1s of C in C6H18HfN3, bonded to 3 H and N; its sort is unchecked against measurements", "r²SCAN": 290.3, "HSE06": 290.33, "PBEsol": 290.28}, {"member": "hydroxylated MgO(111), with 13.1 bridging OH per nm²", "note": "1s of C in C6H18HfN3, bonded to 3 H and N; its sort is unchecked against measurements", "r²SCAN": 288.22, "HSE06": 288.23, "PBEsol": 288.22}, {"member": "hydroxylated bixbyite In₂O₃(111), with 3.4 bridging OH per nm²", "note": "1s of C in C6H18HfN3, bonded to 3 H and N; its sort is unchecked against measurements", "r²SCAN": 289.57, "HSE06": 289.57, "PBEsol": 289.58}, {"member": "hydroxylated hexagonal La₂O₃(0001), with 10.0 OH per nm²", "note": "1s of C in C6H18HfN3, bonded to 3 H and N; its own record has a doubt; its sort is unchecked against measurements. Its energy was slow to settle, as La₂O₃'s is without a hole too.", "r²SCAN": 288.93, "HSE06": 288.95, "PBEsol": 288.86}, {"member": "hydroxylated monoclinic HfO₂(001), with 7.6 bridging OH per nm²", "note": "1s of C in C6H18HfN3, bonded to 3 H and N; its sort is unchecked against measurements", "r²SCAN": 290.45, "HSE06": 290.48, "PBEsol": 290.42}, {"member": "hydroxylated monoclinic ZrO₂(-111), with 4.5 bridging OH per nm²", "note": "1s of C in C6H18HfN3, bonded to 3 H and N; its sort is unchecked against measurements", "r²SCAN": 290.08, "HSE06": 290.11, "PBEsol": 290.03}, {"member": "hydroxylated monoclinic ZrO₂(001), with 7.5 bridging OH per nm²", "note": "1s of C in C6H18HfN3, bonded to 3 H and N; its sort is unchecked against measurements", "r²SCAN": 290.32, "HSE06": 290.35, "PBEsol": 290.29}, {"member": "hydroxylated wurtzite ZnO(0001), with 5.6 bridging OH per nm²", "note": "1s of C in C6H18HfN3, bonded to 3 H and N; its own record has a doubt; its sort is unchecked against measurements", "r²SCAN": 288.98, "HSE06": 288.95, "PBEsol": 288.99}, {"member": "hydroxylated wurtzite ZnO(10-10), with 3.0 terminal OH, 3.0 bridging OH and 3.0 H₂O per nm²", "note": "1s of C in C6H18HfN3, bonded to 3 H and N; its sort is unchecked against measurements", "r²SCAN": 289.9, "HSE06": 289.99, "PBEsol": 289.85}, {"member": "hydroxylated β-Ga₂O₃(010), with 5.8 terminal OH and 5.8 bridging OH per nm²", "note": "1s of C in C6H18HfN3, bonded to 3 H and N; its own record has a doubt; its sort is unchecked against measurements", "r²SCAN": 290.06, "HSE06": 290.09, "PBEsol": 290.03}, {"member": "zinc-blende ZnS(110), with one H₂S for each top Zn, a third of them split into SH and H", "note": "1s of C in C6H18HfN3, bonded to 3 H and N; its sort is unchecked against measurements", "r²SCAN": 290.23, "HSE06": 290.23, "PBEsol": 290.21}, {"member": "β-Si₃N₄(0001) with 6.0 OH and 6.0 NH per nm²", "note": "1s of C in C6H18HfN3, bonded to 3 H and N; its sort is unchecked against measurements", "r²SCAN": 291.05, "HSE06": 291.07, "PBEsol": 291.01}, {"member": "β-Si₃N₄(10-10) with 4.5 NH₂ and 4.5 NH per nm²", "note": "1s of C in C6H18HfN3, bonded to 3 H and N; its sort is unchecked against measurements", "r²SCAN": 289.46, "HSE06": 289.47, "PBEsol": 289.42}], "agreement": {"margin": 0.1, "all methods": {"on_each_member's_sign": {"agree": 29, "disagree": 0}, "on_each_pair's_order": {"agree": 357, "disagree": 0, "too_close_to_tell": 49}}, "HSE06 against r²SCAN": {"on_each_member's_sign": {"agree": 29, "disagree": 0}, "on_each_pair's_order": {"agree": 360, "disagree": 0, "too_close_to_tell": 46}, "mean_difference": 0.0197, "mean_absolute_difference_as_percent_of_the_mean_size": 0.0, "mean_absolute_difference_in_changes_between_members_as_percent_of_their_mean_size": 3.6}, "PBEsol against r²SCAN": {"on_each_member's_sign": {"agree": 29, "disagree": 0}, "on_each_pair's_order": {"agree": 364, "disagree": 0, "too_close_to_tell": 42}, "mean_difference": -0.0397, "mean_absolute_difference_as_percent_of_the_mean_size": 0.0, "mean_absolute_difference_in_changes_between_members_as_percent_of_their_mean_size": 3.7}}}, {"quantity": "shift from the substrate's own line, of a surface atom that the species has changed, in eV", "methods_and_checks": ["Plane-wave PAW DFT in VASP 6.6.1, as the difference of total energies with and without a core hole, corrected on a surface for the hole's periodic images. Each functional takes the same structure, which r²SCAN+rVV10 in our DFT code relaxed, mostly from a learned potential's proposal. Each element's binding energies are tied to one measured line, so the functionals' agreement on their size shows little, and it's their changes between members that test them. The runs have a frozen core, and on our test molecules r²SCAN's 2p shifts of Al, Si, P and S were on average 6 to 7% larger than all-electron PySCF's, by up to 0.6 eV, and some metals' were off by as large a share or more. A small shift whose initial- and final-state parts nearly cancel can be off by a larger one. A member with unlike atoms of an element gives the sort that its note names. Unless the quantity names an element, that atom can be of another element from one member to the next, as the one that binds comes first. Outside metals each face has its own zero, its vacuum level, so a change of binding energy between faces includes that of their potentials, and spectra wouldn't show it as it stands. Members can differ in their site and coverage, and their own records have the known errors."], "members": [{"member": "4H-SiC(0001), with one H on each top Si atom", "note": "2p3/2 of surface Si bonded to 3 C, and to Hf of the species; its sort is unchecked against measurements", "r²SCAN": -0.88, "HSE06": -0.81, "PBEsol": -0.76}, {"member": "AlN(10-10), with one NH₂ on each top Al and one H on each top N", "note": "1s of surface N bonded to H and Al, and to Hf of the species; its sort is unchecked against measurements", "r²SCAN": -0.76, "HSE06": -0.79, "PBEsol": -0.73}, {"member": "GaN(10-10), with one NH₂ on each top Ga and one H on each top N", "note": "1s of surface N bonded to H and Ga, and to Hf of the species; its sort is unchecked against measurements", "r²SCAN": -0.71, "HSE06": -0.75, "PBEsol": -0.75}, {"member": "Ge(100)-(2×1), with one H on each dimer atom", "note": "3d5/2 of surface Ge bonded to 3 Ge, and to Hf of the species; its sort is unchecked against measurements", "r²SCAN": -0.38, "HSE06": -0.34, "PBEsol": -0.35}, {"member": "Ge(111), with one H on each top Ge atom", "note": "3d5/2 of surface Ge bonded to 3 Ge, and to Hf of the species; its sort is unchecked against measurements", "r²SCAN": -0.34, "HSE06": -0.31, "PBEsol": -0.31}, {"member": "Si₀.₅Ge₀.₅(100)-(2×1), with one H on each dimer atom", "note": "2p3/2 of surface Si bonded to Si and 2 Ge, and to Hf of the species; its sort is unchecked against measurements", "r²SCAN": -0.43, "HSE06": -0.38, "PBEsol": -0.38}, {"member": "TiN(111), with a full layer of NH in the places of the next N", "note": "1s of surface N bonded to 3 Ti, and to Hf of the species; its sort is unchecked against measurements", "r²SCAN": -1.34, "RPBE": -1.34, "PBEsol": -1.33}, {"member": "aminated monoclinic HfO₂(001), with 3.8 bridging NH₂ and 3.8 bridging OH per nm²", "note": "1s of surface O bonded to 2 Hf, and to Hf of the species; its sort is unchecked against measurements", "r²SCAN": -0.14, "HSE06": -0.13, "PBEsol": -0.12}, {"member": "amorphous HfO₂ with 6.7 OH per nm²", "note": "1s of surface O bonded to Hf, and to Hf of the species; its own record has a doubt; its sort is unchecked against measurements", "r²SCAN": 0.12, "HSE06": 0.1, "PBEsol": 0.1}, {"member": "amorphous InGaZnO₄ with 6.9 OH per nm²", "note": "1s of surface O bonded to Ga, and to Hf of the species; its own record has a doubt; its sort is unchecked against measurements", "r²SCAN": 0.33, "HSE06": 0.34, "PBEsol": 0.3}, {"member": "amorphous Si₃N₄ with 4.3 NH₂ and 4.3 NH per nm²", "note": "1s of surface N bonded to H and Si, and to Hf of the species; its sort is unchecked against measurements", "r²SCAN": 0.09, "HSE06": 0.07, "PBEsol": 0.04}, {"member": "diamond(111), with one H on each top C atom", "note": "1s of surface C bonded to 3 C, and to Hf of the species; its sort is unchecked against measurements", "r²SCAN": -1.29, "HSE06": -1.22, "PBEsol": -1.23}, {"member": "hydroxylated MgO(111), with 13.1 bridging OH per nm²", "note": "1s of surface O bonded to 3 Mg, and to Hf of the species; its sort is unchecked against measurements", "r²SCAN": -0.33, "HSE06": -0.28, "PBEsol": -0.32}, {"member": "hydroxylated bixbyite In₂O₃(111), with 3.4 bridging OH per nm²", "note": "1s of surface O bonded to 3 In, and to Hf of the species; its sort is unchecked against measurements", "r²SCAN": 0.27, "HSE06": 0.28, "PBEsol": 0.25}, {"member": "hydroxylated hexagonal La₂O₃(0001), with 10.0 OH per nm²", "note": "1s of surface O bonded to 2 La, and to Hf of the species; its own record has a doubt; its sort is unchecked against measurements. Its energy was slow to settle, as La₂O₃'s is without a hole too.", "r²SCAN": 0.25, "HSE06": 0.26, "PBEsol": 0.17}, {"member": "hydroxylated monoclinic HfO₂(001), with 7.6 bridging OH per nm²", "note": "1s of surface O bonded to 2 Hf, and to Hf of the species; its sort is unchecked against measurements", "r²SCAN": -0.42, "HSE06": -0.43, "PBEsol": -0.43}, {"member": "hydroxylated monoclinic ZrO₂(-111), with 4.5 bridging OH per nm²", "note": "3d5/2 of surface Zr bonded to 6 O, and to N of the species; its sort is unchecked against measurements", "r²SCAN": -0.07, "HSE06": -0.05, "PBEsol": -0.08}, {"member": "hydroxylated monoclinic ZrO₂(001), with 7.5 bridging OH per nm²", "note": "1s of surface O bonded to 2 Zr, and to Hf of the species; its sort is unchecked against measurements", "r²SCAN": -0.38, "HSE06": -0.4, "PBEsol": -0.39}, {"member": "hydroxylated wurtzite ZnO(0001), with 5.6 bridging OH per nm²", "note": "1s of surface O bonded to Zn, and to Hf of the species; its own record has a doubt; its sort is unchecked against measurements. Its polar slab has a field that, by a PBEsol test of one ending, lowers the top's lines against the substrate's own by roughly 0.2 eV, which can be most of a shift.", "r²SCAN": -0.92, "HSE06": -0.9, "PBEsol": -0.92}, {"member": "hydroxylated wurtzite ZnO(10-10), with 3.0 terminal OH, 3.0 bridging OH and 3.0 H₂O per nm²", "note": "1s of surface O bonded to H and Zn, and to Hf of the species; the mean of 1 at 0.55 and 1 at 1.69 in r²SCAN; its sort is unchecked against measurements", "r²SCAN": 1.12, "HSE06": 1.16, "PBEsol": 1.02}, {"member": "hydroxylated β-Ga₂O₃(010), with 5.8 terminal OH and 5.8 bridging OH per nm²", "note": "1s of surface O bonded to H and Ga, and to Hf of the species; the mean of 1 at 0.63 and 1 at 1.41 in r²SCAN; its own record has a doubt; its sort is unchecked against measurements", "r²SCAN": 1.02, "HSE06": 1.0, "PBEsol": 0.95}, {"member": "zinc-blende ZnS(110), with one H₂S for each top Zn, a third of them split into SH and H", "note": "2p3/2 of surface S bonded to H and Zn, and to Hf of the species; the mean of 1 at 0.27 and 1 at 0.82 in r²SCAN; its sort is unchecked against measurements", "r²SCAN": 0.55, "HSE06": 0.58, "PBEsol": 0.45}, {"member": "β-Si₃N₄(10-10) with 4.5 NH₂ and 4.5 NH per nm²", "note": "1s of surface N bonded to H and Si, and to Hf of the species; its sort is unchecked against measurements", "r²SCAN": -0.74, "HSE06": -0.74, "PBEsol": -0.74}, {"member": "θ-TaN(0001), with a full layer of NH in the places of the next N", "note": "1s of surface N bonded to 3 Ta, and to Hf of the species; its own record has a doubt; its sort is unchecked against measurements. Here the slab is probably too thin, so its own lines may be off by 0.4 eV, which can be most of a shift, and others are less sure.", "r²SCAN": -2.43, "RPBE": -2.37, "PBEsol": -2.33}], "agreement": {"margin": 0.1, "all methods": {"on_each_member's_sign": {"agree": 21, "disagree": 0, "too_close_to_tell": 3}, "on_each_pair's_order": {"agree": 246, "disagree": 0, "too_close_to_tell": 30}}, "PBEsol against r²SCAN": {"on_each_member's_sign": {"agree": 21, "disagree": 0, "too_close_to_tell": 3}, "on_each_pair's_order": {"agree": 246, "disagree": 0, "too_close_to_tell": 30}, "mean_difference": -0.00333, "mean_absolute_difference_as_percent_of_the_mean_size": 6.5, "mean_absolute_difference_in_changes_between_members_as_percent_of_their_mean_size": 7.3}, "HSE06 against r²SCAN": {"on_each_member's_sign": {"agree": 19, "disagree": 0, "too_close_to_tell": 3}, "on_each_pair's_order": {"agree": 203, "disagree": 0, "too_close_to_tell": 28}, "mean_difference": 0.0136, "mean_absolute_difference_as_percent_of_the_mean_size": 5.4, "mean_absolute_difference_in_changes_between_members_as_percent_of_their_mean_size": 5.3}, "RPBE against r²SCAN": {"on_each_member's_sign": {"agree": 2, "disagree": 0}, "on_each_pair's_order": {"agree": 1, "disagree": 0}, "mean_difference": 0.03, "mean_absolute_difference_as_percent_of_the_mean_size": 1.6, "mean_absolute_difference_in_changes_between_members_as_percent_of_their_mean_size": 5.5}}}, {"quantity": "Hf 4f7/2 binding energy from the Fermi level, in eV", "methods_and_checks": ["Plane-wave PAW DFT in VASP 6.6.1, as the difference of total energies with and without a core hole, corrected on a surface for the hole's periodic images. Each functional takes the same structure, which r²SCAN+rVV10 in our DFT code relaxed, mostly from a learned potential's proposal. Each element's binding energies are tied to one measured line, so the functionals' agreement on their size shows little, and it's their changes between members that test them. The runs have a frozen core, and on our test molecules r²SCAN's 2p shifts of Al, Si, P and S were on average 6 to 7% larger than all-electron PySCF's, by up to 0.6 eV, and some metals' were off by as large a share or more. A small shift whose initial- and final-state parts nearly cancel can be off by a larger one. A member with unlike atoms of an element gives the sort that its note names. Unless the quantity names an element, that atom can be of another element from one member to the next, as the one that binds comes first. Outside metals each face has its own zero, its vacuum level, so a change of binding energy between faces includes that of their potentials, and spectra wouldn't show it as it stands. Members can differ in their site and coverage, and their own records have the known errors."], "members": [{"member": "TiN(111), with a full layer of NH in the places of the next N", "note": "4f7/2 of Hf in C6H18HfN3, bonded to 3 N, and to 3 N of the surface; its sort is unchecked against measurements", "r²SCAN": 15.65, "RPBE": 15.42, "PBEsol": 15.26}, {"member": "TiN(111), with a full layer of O in the places of the next N, and H on one O in three", "note": "4f7/2 of Hf in C6H18HfN3, bonded to 3 N, and to O of the surface; its own record has a doubt; its sort is unchecked against measurements. With a hole in every cell the work function is under 2 eV, so the species probably draws too many electrons.", "r²SCAN": 16.07, "RPBE": 15.91, "PBEsol": 15.73}, {"member": "θ-TaN(0001), with a full layer of NH in the places of the next N", "note": "4f7/2 of Hf in C6H18HfN3, bonded to 3 N, and to 3 N of the surface; its own record has a doubt; its sort is unchecked against measurements. Here the slab is probably too thin, so its own lines may be off by 0.4 eV, which can be most of a shift, and others are less sure.", "r²SCAN": 15.07, "RPBE": 14.98, "PBEsol": 14.84}], "agreement": {"margin": 0.1, "all methods": {"on_each_member's_sign": {"agree": 3, "disagree": 0}, "on_each_pair's_order": {"agree": 3, "disagree": 0}}, "RPBE against r²SCAN": {"on_each_member's_sign": {"agree": 3, "disagree": 0}, "on_each_pair's_order": {"agree": 3, "disagree": 0}, "mean_difference": -0.16, "mean_absolute_difference_as_percent_of_the_mean_size": 1.0, "mean_absolute_difference_in_changes_between_members_as_percent_of_their_mean_size": 14.0}, "PBEsol against r²SCAN": {"on_each_member's_sign": {"agree": 3, "disagree": 0}, "on_each_pair's_order": {"agree": 3, "disagree": 0}, "mean_difference": -0.32, "mean_absolute_difference_as_percent_of_the_mean_size": 2.1, "mean_absolute_difference_in_changes_between_members_as_percent_of_their_mean_size": 16.0}}}, {"quantity": "N 1s binding energy from the Fermi level, in eV", "methods_and_checks": ["Plane-wave PAW DFT in VASP 6.6.1, as the difference of total energies with and without a core hole, corrected on a surface for the hole's periodic images. Each functional takes the same structure, which r²SCAN+rVV10 in our DFT code relaxed, mostly from a learned potential's proposal. Each element's binding energies are tied to one measured line, so the functionals' agreement on their size shows little, and it's their changes between members that test them. The runs have a frozen core, and on our test molecules r²SCAN's 2p shifts of Al, Si, P and S were on average 6 to 7% larger than all-electron PySCF's, by up to 0.6 eV, and some metals' were off by as large a share or more. A small shift whose initial- and final-state parts nearly cancel can be off by a larger one. A member with unlike atoms of an element gives the sort that its note names. Unless the quantity names an element, that atom can be of another element from one member to the next, as the one that binds comes first. Outside metals each face has its own zero, its vacuum level, so a change of binding energy between faces includes that of their potentials, and spectra wouldn't show it as it stands. Members can differ in their site and coverage, and their own records have the known errors."], "members": [{"member": "TiN(111), with a full layer of NH in the places of the next N", "note": "1s of N in C6H18HfN3, bonded to 2 C and Hf; its own record has a doubt; its sort is unchecked against measurements. With a hole in every cell the work function is under 2 eV, so the species probably draws too many electrons.", "r²SCAN": 398.0, "RPBE": 397.94, "PBEsol": 398.1}, {"member": "TiN(111), with a full layer of O in the places of the next N, and H on one O in three", "note": "1s of N in C6H18HfN3, bonded to 2 C and Hf; its own record has a doubt; its sort is unchecked against measurements. With a hole in every cell the work function is under 2 eV, so the species probably draws too many electrons.", "r²SCAN": 398.71, "RPBE": 398.76, "PBEsol": 398.8}, {"member": "θ-TaN(0001), with a full layer of NH in the places of the next N", "note": "1s of N in C6H18HfN3, bonded to 2 C and Hf; its own record has a doubt; its sort is unchecked against measurements. Here the slab is probably too thin, so its own lines may be off by 0.4 eV, which can be most of a shift, and others are less sure.", "r²SCAN": 397.43, "RPBE": 397.54, "PBEsol": 397.73}], "agreement": {"margin": 0.1, "all methods": {"on_each_member's_sign": {"agree": 3, "disagree": 0}, "on_each_pair's_order": {"agree": 3, "disagree": 0}}, "RPBE against r²SCAN": {"on_each_member's_sign": {"agree": 3, "disagree": 0}, "on_each_pair's_order": {"agree": 3, "disagree": 0}, "mean_difference": 0.0333, "mean_absolute_difference_as_percent_of_the_mean_size": 0.0, "mean_absolute_difference_in_changes_between_members_as_percent_of_their_mean_size": 13.3}, "PBEsol against r²SCAN": {"on_each_member's_sign": {"agree": 3, "disagree": 0}, "on_each_pair's_order": {"agree": 3, "disagree": 0}, "mean_difference": 0.163, "mean_absolute_difference_as_percent_of_the_mean_size": 0.0, "mean_absolute_difference_in_changes_between_members_as_percent_of_their_mean_size": 16.4}}}, {"quantity": "C 1s binding energy from the Fermi level, in eV", "methods_and_checks": ["Plane-wave PAW DFT in VASP 6.6.1, as the difference of total energies with and without a core hole, corrected on a surface for the hole's periodic images. Each functional takes the same structure, which r²SCAN+rVV10 in our DFT code relaxed, mostly from a learned potential's proposal. Each element's binding energies are tied to one measured line, so the functionals' agreement on their size shows little, and it's their changes between members that test them. The runs have a frozen core, and on our test molecules r²SCAN's 2p shifts of Al, Si, P and S were on average 6 to 7% larger than all-electron PySCF's, by up to 0.6 eV, and some metals' were off by as large a share or more. A small shift whose initial- and final-state parts nearly cancel can be off by a larger one. A member with unlike atoms of an element gives the sort that its note names. Unless the quantity names an element, that atom can be of another element from one member to the next, as the one that binds comes first. Outside metals each face has its own zero, its vacuum level, so a change of binding energy between faces includes that of their potentials, and spectra wouldn't show it as it stands. Members can differ in their site and coverage, and their own records have the known errors."], "members": [{"member": "TiN(111), with a full layer of NH in the places of the next N", "note": "1s of C in C6H18HfN3, bonded to 3 H and N; its own record has a doubt; its sort is unchecked against measurements. With a hole in every cell the work function is under 2 eV, so the species probably draws too many electrons.", "r²SCAN": 285.87, "RPBE": 285.79, "PBEsol": 285.78}, {"member": "TiN(111), with a full layer of O in the places of the next N, and H on one O in three", "note": "1s of C in C6H18HfN3, bonded to 3 H and N; its own record has a doubt; its sort is unchecked against measurements. With a hole in every cell the work function is under 2 eV, so the species probably draws too many electrons.", "r²SCAN": 286.32, "RPBE": 286.26, "PBEsol": 286.19}, {"member": "θ-TaN(0001), with a full layer of NH in the places of the next N", "note": "1s of C in C6H18HfN3, bonded to 3 H and N; its own record has a doubt; its sort is unchecked against measurements. Here the slab is probably too thin, so its own lines may be off by 0.4 eV, which can be most of a shift, and others are less sure. With a hole in every cell the work function is under 2 eV, so the species probably draws too many electrons.", "r²SCAN": 285.52, "RPBE": 285.62, "PBEsol": 285.62}], "agreement": {"margin": 0.1, "all methods": {"on_each_member's_sign": {"agree": 3, "disagree": 0}, "on_each_pair's_order": {"agree": 3, "disagree": 0}}, "RPBE against r²SCAN": {"on_each_member's_sign": {"agree": 3, "disagree": 0}, "on_each_pair's_order": {"agree": 3, "disagree": 0}, "mean_difference": -0.0133, "mean_absolute_difference_as_percent_of_the_mean_size": 0.0, "mean_absolute_difference_in_changes_between_members_as_percent_of_their_mean_size": 22.5}, "PBEsol against r²SCAN": {"on_each_member's_sign": {"agree": 3, "disagree": 0}, "on_each_pair's_order": {"agree": 3, "disagree": 0}, "mean_difference": -0.04, "mean_absolute_difference_as_percent_of_the_mean_size": 0.0, "mean_absolute_difference_in_changes_between_members_as_percent_of_their_mean_size": 28.8}}}]}